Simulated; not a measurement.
{"formula": "La2Au3Al", "space_group": "Pmm2", "property": "electric field gradients and quadrupole couplings", "method": {"name": "r²SCAN", "program": "dft", "known_error": "These runs use's own PAW data, which differ from the ground state's."}, "notes": ["The gradients are for atoms at rest. Vzz is the tensor's principal value of largest size. A coupling is the size of eQVzz/h, for the isotope's tabulated quadrupole moment Q (Stone, IAEA, INDC(NDS)-0833, 2021). A site's number counts its element's sites in the structure's order.", "Spin–orbit coupling is left out, which can move the gradients at and beside Au. In our tests it moved some heavy elements' by next to nothing, and Bi's in Bi₂Se₃ by over half."], "caution": "Some of these results are doubtful; see the notes after them.", "values": {"sites": {"La1": {"Vzz_1e21_V_per_m2": null}, "La2": {"Vzz_1e21_V_per_m2": -0.35, "asymmetry": 0.94, "isotope": "139La", "quadrupole_coupling_size_MHz": 1.76, "highest_NQR_line_MHz": 0.34}, "Au1": {"Vzz_1e21_V_per_m2": 39.2, "asymmetry": 0.36, "Vzz_axis": "along a", "isotope": "197Au", "quadrupole_coupling_size_MHz": 518, "highest_NQR_line_MHz": 264}, "Au2": {"Vzz_1e21_V_per_m2": 44.3, "asymmetry": 0.37, "Vzz_axis": "along a", "isotope": "197Au", "quadrupole_coupling_size_MHz": 586, "highest_NQR_line_MHz": 300}, "Au3": {"Vzz_1e21_V_per_m2": 40.9, "asymmetry": 0.68, "Vzz_axis": "along a", "isotope": "197Au", "quadrupole_coupling_size_MHz": 541, "highest_NQR_line_MHz": 290}, "Al": {"Vzz_1e21_V_per_m2": 3.9, "asymmetry": 0.15, "isotope": "27Al", "quadrupole_coupling_size_MHz": 13.8, "highest_NQR_line_MHz": 4.13}}}, "structure": {"cell": {"a": 3.825, "b": 4.624, "c": 8.198}, "sites": [["La", "1a", 0, 0, 0], ["La", "1b", 0, 0.5, 0.4784], ["Au", "1c", 0.5, 0, 0.331], ["Au", "1c", 0.5, 0, 0.6745], ["Au", "1d", 0.5, 0.5, 0.1308], ["Al", "1d", 0.5, 0.5, 0.8127]], "relaxed_in": "r²SCAN", "starting_structure": "a calculated one from the Open Quantum Materials Database"}, "ground_state": {"method": "r²SCAN", "program": "dft", "energy_above_hull_meV_per_atom": 8, "magnetic_order": "none"}, "notes_on_the_results": {"notes": ["In 10²¹ V/m², Vzz comes out as −0.42 (asymmetry 0.27) at La1. That isn't given as a value, since it changes much with the k-points.", "By Löwdin's projections in the DFT code, Au1's d orbitals hold 9.63 electrons, and dxy + dx²−y² − (dxz + dyz)/2 − dz² is −0.02, with z along the axis of Vzz; Au2's d orbitals hold 9.60 electrons, and dxy + dx²−y² − (dxz + dyz)/2 − dz² is −0.06, with z along the axis of Vzz; Au3's d orbitals hold 9.60 electrons, and dxy + dx²−y² − (dxz + dyz)/2 − dz² is −0.03, with z along the axis of Vzz. These counts move charge from anions to cations, so they compare only between sites with like neighbours, and to about 0.03 electron. A positive imbalance makes Vzz more positive, but uneven p orbitals, which aren't counted, often outweigh it.", "The gradient at Au1, Au2 and Au3 is less sure than the known error says. Those of linear gold(I) were 11 to 38% too small, and those of square-planar gold(III) up to 1.9 mm/s off, most of all where the measured one is near zero.", "At La2 and Al, a coarser mesh of k-points may change the gradient by up to a quarter, or by 0.04 × 10²¹ V/m² where it is small.", "Where the asymmetry is near 1, Vzz's sign and axis say little."]}, "run_times": {"this_property": ["r²SCAN single point with electric field gradients (6 atoms, 2,730 k-points): 3.4 min on 4 vCPUs (Intel Xeon).", "r²SCAN single point with electric field gradients on a coarser k-mesh as a check (6 atoms, 1,320 k-points): 2.3 min on 4 vCPUs (Intel Xeon).", "r²SCAN single point (6 atoms, 594 k-points): 52 s on 4 vCPUs (AMD EPYC).", "Together these used 26 vCPU-minutes."]}}